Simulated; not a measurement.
{"series": "Guests put into the same voids of amorphous WN, in which only the guest changes", "guest": "Mo", "host": "amorphous WN", "what": "One extra Mo atom, put in turn into each cell's roomiest void and the roomiest that lies 4.5 Å or more from that, and the lowest way that was found out of the place in which it comes to rest. That can be the site of a host atom, which it has pushed away. These are single hops, often uphill or with neighbours moving too, and not a path across the film.", "method": "Plane-wave PAW DFT in our DFT code, in neutral cells at the host's own lattice, with a Gaussian smearing of 0.1 eV and no vibrational terms. r²SCAN relaxed the atoms to about 0.025 eV/Å, and ran climbing-image elastic bands to 0.06, at the one k-point (¼, ¼, ¼) and without the program's default test that a top has only one unstable direction. Its energies are single points with a search for lower electronic states, on a shifted 2×2×2 mesh, with a smooth cutoff centred on 510 eV, and are extrapolated to no smearing. PBEsol and RPBE have the same structures, scaled to the host's volume in that functional, with no relaxation or search of their own, so a very low barrier can come out negative. They start from r²SCAN's state, or for a foreign guest from V to Ni afresh, with a moment on it.", "search": "The learned potential PET-MAD-S 1.6 let the guest fall, up to six times, to any lower state that it found within 2 Å or behind a barrier under 0.3 eV. It then pulled it in up to 16 directions until it rested in a well 2 Å or more away, and relaxed up to six of those paths. r²SCAN ran up to four of the lowest. From r²SCAN's start, another learned potential then made bands to up to 32 points around the guest, and r²SCAN ran up to three of the lowest. Where r²SCAN met a lower start, both searches proposed again from there, for up to six rounds in all. r²SCAN's lowest band from the last start that moves the guest 1.8 Å or more is given, with any that ends in a well preferred. In 1 of the voids a like guest's result pointed to a much lower path or site, so its path, or its whole structure with this guest in its place, was tried too, with more rounds from any lower start. ", "definitions": "The solution energy is the cell's with the guest, less the host's and that of an atom of the guest's element. Where the host relaxed to a lower state once the guest was taken out, that state is the reference (host_settled_by_eV). The barrier is the path's top over its start, and the top over the element is the sum of those two. Any settling of the glass along the path counts in its top and end. Where the guest's resting place includes the chief moves of a still lower state, which the same cell reached once a guest was taken out in another run, that one is the reference (host_settled_in_another_run_by_eV). An element's reference is its crystal, relaxed in each functional: body-centred cubic Mo. A rate is (kT/h) exp(−barrier/kT), with that prefactor assumed, for a guest that is already at the start. It ignores the hop back, and so is no rate of diffusion. Neighbours lie within 0.45 Å of the sum of the two covalent radii. Charges and volumes are Bader's, and are null where the program warned of unstable basins at or beside the guest, and for Be, whose charges proved erratic. Moments are Hirshfeld's, and in a host that is otherwise no magnet a small one on the cell alone may be an artefact. atoms_near lists those within 3.6 Å of the guest, by their x, y and z from it in Å. band is at the one k-point, and gives each image's distance of the guest from its start in Å, and its energy in eV. Of the other bands, an unfinished one was usually stopped as too high, so its top is no saddle, and one to no well ends under 0.05 eV below its top. band's_warnings are the program's own codes. estimated_change_at_a_relaxed_volume_eV comes from the pressures and the bulk modulus, and isn't included in any value.", "lab_check": "This missed its check. It rests on three loose measurements of Cu's activation energy, with a mark of 25% on average. The last probably includes the energy of solution, and our mean top over the element is 58% under it. We found no value that we could use for amorphous Ta–N, Ta–Si–N, Ti–Si–N, W–N or a carbide. In 32 scored cases in metallic glasses the same barrier was on average 53% off, and too low in all. So these single hops' barriers and rates shouldn't be taken for those of long-range diffusion. No solution energy was checked.", "known_errors": "Sites differ, so in nitrides and carbides a case's mean solution energy has a standard error of about 0.24 eV (34% of its typical size), and its mean barrier one of 0.23 eV (18%). In other hosts those are 0.16 eV (26%) and 0.18 eV (16%). A missed path leaves a barrier too high, and a missed site leaves a solution energy too high and usually its barrier too low. A settling of the glass that no run exposed counts as binding, and leaves a solution energy too low. The later rounds of the search lowered the first round's top by over 0.1 eV in 161 of 791 voids. In 5% of hops the motion across the top is chiefly the host's, so the barrier of the guest's own step may differ. In 15 cases, a search twice as hard from another seed moved 90 solution energies by a mean of 0.24 eV (31% of their mean size): 22 down and 14 up by over 0.1 eV, and at worst by 2.0. It moved 88 barriers by a mean of 0.29 eV (22% of their mean size): 22 down and 24 up by over 0.1 eV, and at worst by 2.5. It moved those 15 cases' mean barriers by a mean of 0.16 eV (12% of their mean size). Going from the one k-point to the mesh moved 1309 barriers of voids and vacancies by a mean of 0.05 eV (5% of their mean size), and a 3×3×3 mesh then moved 16 voids' barriers by a mean of 0.02 eV (1% of their mean size). VASP's r²SCAN, on the same structures, differed from 23 barriers by a mean of 0.005 eV (0.5% of their mean size). The test of a top's order left 13 voids' barriers unchanged, 12 of them in metallic glasses. Three more, in trial cells of nitrides, gave no comparison, as the repeat found a lower start. No larger cell was tried.", "the_host": {"cells": "3 periodic cells with no surface, chosen from four or five for a low energy and no strong Bragg peak, though so small a cell can be partly ordered or demixed. Learned potentials quenched them from the melt (NEP89, under 1 GPa, at about 200 and 500 K/ps; PET-MAD-S 1.6 at about 300 K/ps), with springs to keep hot anions from pairing. The learned PET-MAD-S 1.6 annealed each briefly and kept whichever of 360 or more local disturbances, swaps of unlike atoms among them, lowered it, and r²SCAN relaxed it to about zero stress. Such a glass can still settle further, and a deposited film can be more porous, less pure or crystalline.", "atoms_in_a_cell": {"N": 56, "W": 56}, "in_r²SCAN_without_spin": {"density_g_cm3": 14.01, "one_cell's_rough_bulk_modulus_GPa": 280, "states_at_the_Fermi_level_per_eV_and_atom": 0.3, "mean_Bader_charges_e": {"N": -1.47, "W": 1.47}}}, "over_the_voids": {"solution_energy_eV": {"count": 6, "mean": {"r²SCAN": 0.0, "PBEsol": -0.42, "RPBE": 0.22}, "r²SCAN's_range": [-1.47], "r²SCAN's_standard_error": 0.33, "methods'_agreement_beyond_0.05_eV": {"on_each_member's_sign": {"agree": 2, "disagree": 3, "too_close_to_tell": 1}, "on_each_pair's_order": {"agree": 12, "disagree": 0, "too_close_to_tell": 3}}}, "barrier_eV": {"count": 6, "mean": {"r²SCAN": 1.42, "PBEsol": 1.33, "RPBE": 1.34}, "r²SCAN's_range": [1.85], "r²SCAN's_standard_error": 0.11, "methods'_agreement_beyond_0.05_eV": {"on_each_member's_sign": {"agree": 6, "disagree": 0}, "on_each_pair's_order": {"agree": 9, "disagree": 1, "too_close_to_tell": 5}}}, "top_over_the_element_eV": {"count": 6, "mean": {"r²SCAN": 1.42, "PBEsol": 0.91, "RPBE": 1.57}, "r²SCAN's_range": [-0.02, 2.0], "r²SCAN's_standard_error": 0.3, "methods'_agreement_beyond_0.05_eV": {"on_each_member's_sign": {"agree": 5, "disagree": 0, "too_close_to_tell": 1}, "on_each_pair's_order": {"agree": 14, "disagree": 0, "too_close_to_tell": 1}}}}, "voids": [{"cell": 1, "solution_energy_eV": {"r²SCAN": 0.15, "PBEsol": -0.42, "RPBE": 0.33}, "barrier_eV": {"r²SCAN": 1.85, "PBEsol": 2.4, "RPBE": 2.03}, "top_over_the_element_eV": {"r²SCAN": 2.0, "PBEsol": 1.98, "RPBE": 2.35}, "end_over_start_eV": {"r²SCAN": 0.6, "PBEsol": 0.9, "RPBE": 0.7}, "log10_of_the_hop's_rate_per_s": {"100 °C": {"r²SCAN": -12.2, "PBEsol": -19.5, "RPBE": -14.5, "spread": 7.3}, "400 °C": {"r²SCAN": -0.7, "PBEsol": -4.8, "RPBE": -2.0, "spread": 4.1}}, "in_r²SCAN": {"start's_distance_from_the_void_Å": 0.4, "at_the_start": {"neighbours": {"N": {"count": 5, "shortest_Å": 2.05, "mean_Å": 2.14}, "W": {"count": 9, "shortest_Å": 2.79, "mean_Å": 2.97}}, "charge_e": 1.3, "volume_Å³": 12.5, "moment_μB": 0.0, "atoms_near": "N -1.20 -1.22 1.11; N -0.73 1.61 1.15; N 0.64 1.35 -1.52; N -0.78 -1.25 -1.54; N 1.47 -0.64 1.59; W 0.33 -2.36 1.45; W 0.74 1.16 2.47; W 0.96 -0.79 -2.55; W -2.51 -1.30 -0.38; W 0.86 2.72 0.15; W -2.32 1.87 -0.01; W -1.33 1.22 -2.56; W -2.08 0.07 2.42; N -2.89 0.47 -1.46; W 2.70 1.10 -1.51; N 2.73 -0.99 -1.64; N 0.84 -3.41 0.04; N -0.35 -0.35 3.48"}, "host_atoms_displaced_over_1_Å_at_the_start": {}, "rise_in_the_cell's_pressure_on_insertion_GPa": 0.91, "estimated_change_at_a_relaxed_volume_eV": {"solution_energy": -0.01, "barrier": -0.03}, "at_the_top": {"neighbours": {"N": {"count": 5, "shortest_Å": 1.95, "mean_Å": 2.26}, "W": {"count": 8, "shortest_Å": 2.6, "mean_Å": 3.1}}, "charge_e": 1.32, "volume_Å³": 13.7, "moment_μB": 0.3, "cell's_moment_μB": 0.3, "moment's_size_in_each_method_μB": {"r²SCAN": 0.3, "PBEsol": 0.0, "RPBE": 0.0}}, "moving_most_across_the_top": "N, 2.1 Å from the guest", "at_the_end": {"neighbours": {"N": {"count": 4, "shortest_Å": 1.96, "mean_Å": 2.12}, "W": {"count": 6, "shortest_Å": 2.57, "mean_Å": 2.96}}, "charge_e": 1.33, "volume_Å³": 13.9, "moment_μB": 0.0}, "jump_Å": 2.36, "neighbours_left_behind": 10, "other_atoms_that_moved_over_1_Å": ["N 2.5", "W 1.5", "N 1.2", "N 1.1", "N 1.1"], "band": [[0.0, 0.0], [0.7, 1.29], [1.3, 1.28], [1.3, 1.13], [1.5, 0.53], [1.4, 0.94], [1.6, 1.47], [2.1, 1.72], [2.2, 1.42], [2.3, 0.54], [2.4, 0.42]], "other_bands'_tops_eV": ["1.98", "2.11 (unfinished)", "2.28 (unfinished)", "2.28 (unfinished)", "3.06 (unfinished)", "3.13 (unfinished)"], "moved_with_spin": false, "rise_in_the_cell's_pressure_from_start_to_top_GPa": 0.83}}, {"cell": 1, "doubts": ["Some of these results are doubtful; see the notes after them."], "solution_energy_eV": {"PBEsol": 0.01, "RPBE": 0.53}, "barrier_eV": {"r²SCAN": 1.38, "PBEsol": 1.21, "RPBE": 1.44}, "top_over_the_element_eV": {"RPBE": 1.97}, "end_over_start_eV": {"r²SCAN": 0.24, "PBEsol": -0.04, "RPBE": 0.29}, "log10_of_the_hop's_rate_per_s": {"100 °C": {"r²SCAN": -5.7, "PBEsol": -3.5, "RPBE": -6.6, "spread": 3.1}, "400 °C": {"r²SCAN": 2.8, "PBEsol": 4.1, "RPBE": 2.4, "spread": 1.7}}, "host_settled_in_another_run_by_eV": {"r²SCAN": 0.18}, "in_r²SCAN": {"start's_distance_from_the_void_Å": 1.4, "at_the_start": {"neighbours": {"N": {"count": 5, "shortest_Å": 2.07, "mean_Å": 2.17}, "W": {"count": 6, "shortest_Å": 2.51, "mean_Å": 2.81}}, "charge_e": 1.22, "volume_Å³": 12.8, "moment_μB": 0.0}, "host_atoms_displaced_over_1_Å_at_the_start": {"N": 3}, "rise_in_the_cell's_pressure_on_insertion_GPa": 1.91, "estimated_change_at_a_relaxed_volume_eV": {"solution_energy": -0.05, "barrier": 0.04}, "at_the_top": {"neighbours": {"N": {"count": 4, "shortest_Å": 2.05, "mean_Å": 2.2}, "W": {"count": 5, "shortest_Å": 2.53, "mean_Å": 2.79}}, "charge_e": 1.15, "volume_Å³": 14.2, "moment_μB": 0.4, "cell's_moment_μB": 0.6, "moment's_size_in_each_method_μB": {"r²SCAN": 0.4, "PBEsol": 0.0, "RPBE": 0.0}}, "moving_most_across_the_top": "the guest", "at_the_end": {"neighbours": {"N": {"count": 5, "shortest_Å": 2.05, "mean_Å": 2.14}, "W": {"count": 7, "shortest_Å": 2.64, "mean_Å": 2.97}}, "charge_e": 1.43, "volume_Å³": 13.2, "moment_μB": 0.0}, "jump_Å": 2.02, "neighbours_left_behind": 5, "other_atoms_that_moved_over_1_Å": ["W 1.1"], "band": [[0.0, 0.0], [0.0, 0.13], [0.1, 0.12], [0.1, 0.59], [0.6], [1.4, 0.48], [2.0, 0.12]], "other_bands'_tops_eV": ["1.69", "1.69"], "proposed_paths_that_gave_no_band": 1, "moved_with_spin": false, "rise_in_the_cell's_pressure_from_start_to_top_GPa": -1.08}, "notes_on_the_results": {"doubts": ["The guest was still finding lower places when its search ended, so fewer ways out of the last were tried."]}}, {"cell": 2, "solution_energy_eV": {"PBEsol": 0.52, "RPBE": 1.21}, "barrier_eV": {"PBEsol": 0.7, "RPBE": 0.85}, "top_over_the_element_eV": {"PBEsol": 1.21, "RPBE": 2.06}, "end_over_start_eV": {"PBEsol": 0.02, "RPBE": 0.23}, "log10_of_the_hop's_rate_per_s": {"100 °C": {"r²SCAN": -0.8, "PBEsol": 3.5, "RPBE": 1.4, "spread": 4.3}, "400 °C": {"r²SCAN": 5.6, "PBEsol": 7.9, "RPBE": 6.8, "spread": 2.3}}, "in_r²SCAN": {"start's_distance_from_the_void_Å": 0.4, "at_the_start": {"neighbours": {"N": {"count": 6, "shortest_Å": 2.06, "mean_Å": 2.26}, "W": {"count": 8, "shortest_Å": 2.68, "mean_Å": 3.03}}, "charge_e": 1.44, "volume_Å³": 12.3, "moment_μB": 0.0}, "host_atoms_displaced_over_1_Å_at_the_start": {}, "rise_in_the_cell's_pressure_on_insertion_GPa": 0.58, "estimated_change_at_a_relaxed_volume_eV": {"solution_energy": -0.01, "barrier": 0.0}, "at_the_top": {"neighbours": {"N": {"count": 5, "shortest_Å": 2.0, "mean_Å": 2.21}, "W": {"count": 9, "shortest_Å": 2.63, "mean_Å": 3.08}}, "charge_e": 1.27, "volume_Å³": 13.5, "moment_μB": 0.0, "atoms_near": "N 1.07 -1.69 -0.14; N 0.88 1.33 -1.35; N -1.67 -1.43 0.42; N -1.36 1.63 0.97; N 1.26 1.52 1.30; W 2.01 -0.41 -1.65; W 0.18 2.78 0.11; W -2.25 0.01 1.67; W -0.37 0.56 -2.80; N -2.18 0.67 -1.91; W -2.43 -1.28 -1.52; W -0.28 -3.10 0.66; W 3.15 0.82 0.98; W 2.85 -1.73 0.71; N -0.96 -1.68 -2.87; W -0.08 2.23 2.67; N 2.52 -0.70 2.39"}, "moving_most_across_the_top": "the guest", "at_the_end": {"neighbours": {"N": {"count": 5, "shortest_Å": 2.07, "mean_Å": 2.19}, "W": {"count": 6, "shortest_Å": 2.7, "mean_Å": 2.86}}, "charge_e": 1.25, "volume_Å³": 13.6, "moment_μB": 0.0}, "jump_Å": 2.12, "neighbours_left_behind": 8, "other_atoms_that_moved_over_1_Å": [], "band": [[0.0, 0.0], [0.4, 0.45], [1.0, 0.7], [1.1, 0.82], [1.4, 0.96], [1.7, 0.99], [2.1, 0.44], [2.1, 0.15]], "other_bands'_tops_eV": ["0.99", "1.04", "2.44 (unfinished)"], "moved_with_spin": false, "rise_in_the_cell's_pressure_from_start_to_top_GPa": -0.16}}, {"cell": 2, "doubts": ["Some of these results are doubtful; see the notes after them."], "solution_energy_eV": {"r²SCAN": -0.07, "PBEsol": -0.48, "RPBE": 0.3}, "barrier_eV": {"r²SCAN": 1.41, "PBEsol": 1.17, "RPBE": 1.12}, "top_over_the_element_eV": {"r²SCAN": 1.35, "PBEsol": 0.69, "RPBE": 1.42}, "end_over_start_eV": {"r²SCAN": 1.21, "PBEsol": 0.88, "RPBE": 0.77}, "log10_of_the_hop's_rate_per_s": {"100 °C": {"r²SCAN": -6.2, "PBEsol": -2.9, "RPBE": -2.2, "spread": 4.0}, "400 °C": {"r²SCAN": 2.6, "PBEsol": 4.4, "RPBE": 4.8, "spread": 2.2}}, "in_r²SCAN": {"start's_distance_from_the_void_Å": 0.9, "at_the_start": {"neighbours": {"N": {"count": 3, "shortest_Å": 2.06, "mean_Å": 2.11}, "W": {"count": 8, "shortest_Å": 2.74, "mean_Å": 2.9}}, "charge_e": 0.94, "volume_Å³": 13.6, "moment_μB": 0.0}, "host_atoms_displaced_over_1_Å_at_the_start": {}, "rise_in_the_cell's_pressure_on_insertion_GPa": -0.14, "estimated_change_at_a_relaxed_volume_eV": {"solution_energy": 0.0, "barrier": -0.01}, "at_the_top": {"neighbours": {"N": {"count": 5, "shortest_Å": 2.02, "mean_Å": 2.15}, "W": {"count": 6, "shortest_Å": 2.68, "mean_Å": 2.99}}, "charge_e": 1.44, "volume_Å³": 13.4, "moment_μB": 0.0, "atoms_near": "N -1.36 -0.22 -1.48; N 1.99 0.32 0.52; N -0.94 1.39 1.34; N -0.10 -2.21 0.33; N 0.38 2.20 -0.41; W 1.08 1.86 1.59; W 0.23 0.08 -2.68; W 1.83 -1.73 1.14; W -1.03 -2.31 -1.68; N 1.05 0.55 3.09; W -2.62 0.85 1.95; N 2.46 -2.21 -0.75; W -1.26 3.16 0.12; N 2.13 -0.50 -2.64"}, "moving_most_across_the_top": "W, 4.8 Å from the guest", "at_the_end": {"neighbours": {"N": {"count": 5, "shortest_Å": 2.02, "mean_Å": 2.14}, "W": {"count": 9, "shortest_Å": 2.58, "mean_Å": 3.11}}, "charge_e": 1.51, "volume_Å³": 12.3, "moment_μB": 0.0}, "jump_Å": 2.36, "neighbours_left_behind": 5, "other_atoms_that_moved_over_1_Å": ["W 1.4", "W 1.2"], "band": [[0.0, 0.0], [0.0, 0.17], [0.2, 0.54], [0.8, 1.41], [1.0, 1.39], [1.2, 1.52], [1.3, 0.54], [1.5, 0.49], [2.0, 1.04], [2.4, 1.27]], "band's_warnings": ["neb_end_point"], "other_bands'_tops_eV": ["1.75 (unfinished)", "2.31 (unfinished)", "2.35 (unfinished)", "2.38 (unfinished)", "3.10 (unfinished)"], "moved_with_spin": false, "rise_in_the_cell's_pressure_from_start_to_top_GPa": 0.91}, "notes_on_the_results": {"doubts": ["The motion across the top is chiefly that of other atoms, so the barrier of the hopping atom's own step may differ."]}}, {"cell": 3, "solution_energy_eV": {"r²SCAN": 0.14, "PBEsol": -0.25, "RPBE": 0.35}, "barrier_eV": {"r²SCAN": 1.42, "PBEsol": 1.14, "RPBE": 1.28}, "top_over_the_element_eV": {"r²SCAN": 1.56, "PBEsol": 0.89, "RPBE": 1.63}, "end_over_start_eV": {"r²SCAN": 0.67, "PBEsol": 0.56, "RPBE": 0.48}, "log10_of_the_hop's_rate_per_s": {"100 °C": {"r²SCAN": -6.3, "PBEsol": -2.5, "RPBE": -4.4, "spread": 3.8}, "400 °C": {"r²SCAN": 2.5, "PBEsol": 4.6, "RPBE": 3.5, "spread": 2.1}}, "in_r²SCAN": {"start's_distance_from_the_void_Å": 1.5, "at_the_start": {"neighbours": {"N": {"count": 4, "shortest_Å": 2.01, "mean_Å": 2.05}, "W": {"count": 8, "shortest_Å": 2.71, "mean_Å": 3.01}}, "charge_e": 1.34, "volume_Å³": 12.3, "moment_μB": 0.0}, "host_atoms_displaced_over_1_Å_at_the_start": {}, "rise_in_the_cell's_pressure_on_insertion_GPa": 0.89, "estimated_change_at_a_relaxed_volume_eV": {"solution_energy": -0.01, "barrier": -0.02}, "at_the_top": {"neighbours": {"N": {"count": 4, "shortest_Å": 1.96, "mean_Å": 2.1}, "W": {"count": 7, "shortest_Å": 2.65, "mean_Å": 2.91}}, "charge_e": 1.17, "volume_Å³": 13.3, "moment_μB": 0.0}, "moving_most_across_the_top": "W, 2.7 Å from the guest", "at_the_end": {"neighbours": {"N": {"count": 4, "shortest_Å": 1.99, "mean_Å": 2.15}, "W": {"count": 10, "shortest_Å": 2.59, "mean_Å": 3.07}}, "charge_e": 1.12, "volume_Å³": 12.6, "moment_μB": 0.0}, "jump_Å": 2.58, "neighbours_left_behind": 6, "other_atoms_that_moved_over_1_Å": ["W 2.2"], "band": [[0.0, 0.0], [0.1, 0.06], [0.6, 0.48], [1.1, 1.45], [1.5, 1.1], [1.5, 0.64], [1.7, 0.34], [2.0, 1.11], [1.7, 0.05], [2.0, 0.55], [2.6, 0.78]], "band_ended_unconverged_with_forces_eV_Å": {"at_its_top": 0.011, "largest": 0.211}, "other_bands'_tops_eV": ["4.50 (unfinished)", "2.36 (unfinished)", "3.25 (unfinished)"], "moved_with_spin": false, "rise_in_the_cell's_pressure_from_start_to_top_GPa": 0.54}}, {"cell": 3, "solution_energy_eV": {"r²SCAN": -1.47, "PBEsol": -1.88, "RPBE": -1.37}, "barrier_eV": {"r²SCAN": 1.46, "PBEsol": 1.35, "RPBE": 1.34}, "top_over_the_element_eV": {"r²SCAN": -0.02, "PBEsol": -0.53, "RPBE": -0.03}, "end_over_start_eV": {"r²SCAN": 1.02, "PBEsol": 1.2, "RPBE": 0.94}, "log10_of_the_hop's_rate_per_s": {"100 °C": {"r²SCAN": -6.8, "PBEsol": -5.3, "RPBE": -5.2, "spread": 1.6}, "400 °C": {"r²SCAN": 2.2, "PBEsol": 3.1, "RPBE": 3.1, "spread": 0.9}}, "in_r²SCAN": {"start's_distance_from_the_void_Å": 0.5, "at_the_start": {"neighbours": {"N": {"count": 3, "shortest_Å": 1.99, "mean_Å": 2.05}, "W": {"count": 10, "shortest_Å": 2.56, "mean_Å": 3.08}}, "charge_e": 1.0, "volume_Å³": 14.2, "moment_μB": 0.0, "atoms_near": "N 1.74 -0.59 0.78; N -0.56 1.90 -0.37; N -1.99 -0.05 0.78; W 0.61 -0.54 -2.43; W 2.70 0.68 -0.61; W -1.80 -2.03 1.13; W 1.81 0.79 2.26; W 1.20 2.78 0.32; W -1.16 1.67 -2.35; N -0.65 -1.34 2.76; W 2.46 -2.10 -0.43; W 0.73 -2.55 1.92; N -2.10 -2.44 -0.76; W -0.10 -3.20 -0.88; N 2.56 -0.80 -2.02; W -3.21 -0.73 -0.84; N 0.11 1.83 2.92; N 2.04 2.36 -1.49; N -2.96 1.17 -1.58"}, "host_atoms_displaced_over_1_Å_at_the_start": {"N": 5, "W": 2}, "rise_in_the_cell's_pressure_on_insertion_GPa": 1.84, "estimated_change_at_a_relaxed_volume_eV": {"solution_energy": -0.05, "barrier": -0.09}, "at_the_top": {"neighbours": {"N": {"count": 4, "shortest_Å": 1.97, "mean_Å": 2.05}, "W": {"count": 8, "shortest_Å": 2.81, "mean_Å": 3.05}}, "charge_e": 1.29, "volume_Å³": 13.6, "moment_μB": 0.0}, "moving_most_across_the_top": "the guest", "at_the_end": {"neighbours": {"N": {"count": 4, "shortest_Å": 1.95, "mean_Å": 2.07}, "W": {"count": 7, "shortest_Å": 2.61, "mean_Å": 2.91}}, "charge_e": 1.22, "volume_Å³": 13.0, "moment_μB": 0.0}, "jump_Å": 2.32, "neighbours_left_behind": 9, "other_atoms_that_moved_over_1_Å": [], "band": [[0.0, 0.0], [0.2, 0.26], [0.8, 0.59], [1.1, 1.16], [1.8, 1.4], [2.1, 1.18], [2.3, 1.11]], "other_bands'_tops_eV": ["1.40", "1.40", "2.39 (unfinished)", "2.83 (unfinished)", "3.27 (unfinished)"], "moved_with_spin": false, "rise_in_the_cell's_pressure_from_start_to_top_GPa": 1.27}}], "run_times": ["a search for paths on the learned potential PET-MAD-S 1.6 (113 atoms): 7,468 s on 16 vCPUs (AMD EPYC).", "r²SCAN relaxations and elastic bands in our DFT code, for a guest in a void, 18 runs (113 atoms): 49 to 236 s each on one H200.", "searches for saddles and their ends with a learned potential, and not DFT, 10 runs (113 atoms): 38 to 119 s each on one shared H100.", "r²SCAN relaxations and elastic bands in our DFT code, for a guest in a void (113 atoms): 90 s on one H100.", "searches for lower electronic states, and single points in r²SCAN, PBEsol and RPBE, in our DFT code, 3 runs (112 to 113 atoms): 30 to 90 s each on one H100.", "a search for paths on the learned potential PET-MAD-S 1.6, 2 runs (113 atoms): 1,895 to 3,202 s each on 4 vCPUs (AMD EPYC).", "searches for lower electronic states, and single points in r²SCAN, PBEsol and RPBE, in our DFT code, 7 runs (112 to 113 atoms): 30 to 94 s each on one H200.", "r²SCAN relaxation of an element's crystal in our DFT code (1 atoms): 9 s on 8 vCPUs (AMD EPYC).", "PBEsol relaxation of an element's crystal in our DFT code (1 atoms): 7 s on 8 vCPUs (AMD EPYC).", "RPBE relaxation of an element's crystal in our DFT code (1 atoms): 6 s on 8 vCPUs (AMD EPYC)."]}